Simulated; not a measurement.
{"formula": "Ba2EuCu3O7", "space_group": "Pmmm", "property": "plasma frequency and Fermi velocity", "method": {"name": "r²SCAN", "program": "The DFT code and BoltzTraP2 26.3.1", "known_error": "In our tests on 28 metals, its plasma frequencies missed the measured ones by 13% in the median and were mostly too high, most of all in the magnets Fe and FeSn, at 1.7 and 2.6 times the measured."}, "notes": ["BoltzTraP2 interpolated the bands from 277 irreducible k-points. The sums over the Fermi surface are at 300 K, without spin–orbit coupling. The plasma frequency is Drude's, unscreened. All electrons are taken to have one mean free path λ, which isn't calculated. Correlations that make electrons heavier are left out.", "These are the figures of the magnetic order that is given, and can change much with that order.", "The remaining notes are on the crystal's structure and ground state.", "r²SCAN puts Eu's filled 4f levels too high, which narrows the gap of a compound of divalent Eu or closes it, and its volume can be 5% too small. It also binds trivalent Eu too weakly, by about 0.6 eV for each Eu atom beyond its usual error, in our test against measurement. r²SCAN binds monovalent Cu in oxides too weakly against divalent Cu and the metal, by about 0.1 eV for each Cu atom in our test against measurement. So it makes Cu₂O unstable against CuO and Cu, though the real one is stable.", "Without a U, r²SCAN can turn an insulating oxide or halide with moments into a metal.", "r²SCAN can give a metal moments that are too large, or that the real one lacks, and can choose the wrong order."], "caution": "The crystal's structure or ground state is in some doubt; see the notes after the results.", "values": {"plasma_frequency_eV": 1.97, "rms_fermi_velocity_1e5_m_per_s": 2.96, "resistivity_times_mean_free_path_1e-16_ohm_m2": 40.2, "lowest_plasma_frequency_eV": 0.36, "highest_plasma_frequency_eV": 2.99, "resistivity_times_mean_free_path_along_best_axis_1e-16_ohm_m2": 18.9, "resistivity_times_mean_free_path_along_worst_axis_1e-16_ohm_m2": 817}, "structure": {"cell": {"a": 3.841, "b": 3.882, "c": 11.678}, "sites": [["Ba", "2q", 0, 0, 0.319], ["Eu", "1a", 0, 0, 0], ["Cu", "1h", 0.5, 0.5, 0.5], ["Cu", "2t", 0.5, 0.5, 0.1484], ["O", "1d", 0.5, 0, 0.5], ["O", "2r", 0, 0.5, 0.1269], ["O", "2s", 0.5, 0, 0.1265], ["O", "2t", 0.5, 0.5, 0.3419]], "relaxed_in": "r²SCAN", "starting_structure": "a calculated one from the Materials Project"}, "ground_state": {"method": "r²SCAN", "program": "dft", "energy_above_hull_meV_per_atom": 1, "magnetic_order": "antiferromagnetic"}, "notes_on_the_results": {"notes": ["The plasma frequency is 2.99 eV along b, 1.60 along a and 0.36 along c, with a root mean square of 1.97. On their own k-mesh, these sums have 0.23 states per eV and atom at the Fermi level.", "The resistivity times λ is 18.9 × 10⁻¹⁶ Ω m² along b, 49.0 along a and 817 along c, with a harmonic mean of 40.2.", "The remaining notes are on the crystal's structure and ground state.", "Its Eu has a moment of about 6 μB, which marks it as trivalent, or nearly so. The real trivalent ion has no moment in its ground state, since its orbital moment, which is left out here, cancels its spin. r²SCAN also puts its one empty majority-spin 4f level at or just above the Fermi level, which closes any real gap or makes it far too narrow."]}, "run_times": {"this_property": ["r²SCAN single point with band energies, 7 runs (26 atoms, 243 k-points, spin-polarised): from 60 s (bands at 50 k-points) to 3.3 min (bands at 277 k-points) on 16 vCPUs (AMD EPYC), summing to 15 min.", "BoltzTraP2, band interpolation and Boltzmann transport, 3 runs (26 atoms, 22 bands): from 8 s (50 irreducible k-points) to 8 s (277 irreducible k-points) on 4 vCPUs (AMD EPYC), summing to 24 s.", "Together these used 4.1 vCPU-hours."]}}